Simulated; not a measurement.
{"formula": "AgTi2Te4", "space_group": "P-1", "property": "relaxed structure and formation energy", "method": {"name": "r²SCAN+rVV10", "program": "dft"}, "notes": ["A learned potential took the relaxation's first steps, and DFT finished it. No distortion of lower symmetry was looked for, except any that an order of spins or orbitals brings, so the crystal may be unstable against one.", "The values with spin–orbit coupling rest on a further run, with no atom moved and the spins started along c. All the others leave it out.", "The hull is built from a list of measured and predicted phases of these elements, in the same method. Most of those were relaxed by a learned potential and then loosely by DFT, which in a few left the potential's cell as it was.", "In our tests the cohesive energies of 22 transition metals missed by 0.4 eV per atom on average, and a compound carries its elements' errors in proportion.", "The states at the Fermi level are averaged over about 0.1 eV.", "A label such as Te1 counts that element's sites, in the structure's order.", "The formation energy is relative to fcc Ag, ω-Ti (lower in r²SCAN+rVV10 than its usual form) and trigonal Te.", "Our list of phases has no other structure of this formula, so none was compared.", "r²SCAN+rVV10 can give a metal moments that are too large, or that the real one lacks, and can choose the wrong order."], "caution": "Some of these results are doubtful; see the notes after them.", "structure": {"cell": {"a": 3.911, "b": 6.883, "c": 7.724, "alpha": 115.5, "beta": 103.18, "gamma": 90.61}, "sites": [["Ag", "1a", 0, 0, 0], ["Ti", "2i", 0.2127, 0.2809, 0.4934], ["Te", "2i", 0.1461, 0.4679, 0.24], ["Te", "2i", 0.3662, 0.0318, 0.7202]], "relaxed_in": "r²SCAN+rVV10", "before_relaxation": {"source": "a calculated one from the Alexandria database", "space_group": "C2/m", "cell": {"a": 15.196, "b": 3.883, "c": 6.942, "beta": 116.34}, "sites": [["Ag", "2a", 0, 0, 0], ["Ti", "4i", 0.2469, 0, 0.2856], ["Te", "4i", 0.1194, 0, 0.4692], ["Te", "4i", 0.3582, 0, 0.0307]]}}, "values": {"formation_energy_eV_per_atom": -0.664, "energy_above_hull_meV_per_atom": 47, "cohesive_energy_eV_per_atom": 3.95, "band_gap_eV": 0.0, "states_at_fermi_level_per_eV_per_atom": 0.18, "unenhanced_sommerfeld_coefficient_mJ_per_K2_per_mol_of_atoms": 0.42, "density_g_per_cm3": 6.54, "volume_Å3_per_atom": 25.9, "magnetic_order": "antiferromagnetic", "kind_of_order_is_decided_in_this_method": false, "net_moment_μB_per_formula_unit": 0.0, "formation_energy_with_spin_orbit_eV_per_atom": -0.659, "band_gap_with_spin_orbit_eV": 0.0, "states_at_fermi_level_with_spin_orbit_per_eV_per_atom": 0.2, "dimensions_of_bonding": 3, "is_polar": false, "nearest_neighbours_Å": {"Ti–Te": 2.74, "Ag–Te": 2.91}, "neighbours": {"Ag": "6 Te (2 at 2.91, 2 at 2.93 and 2 at 2.97 Å) and 2 Ti at 3.34 Å [AgTe₆ octahedron, angles 83 to 97°]", "Ti": "6 Te at 2.74 to 2.92 Å, 1 Ag at 3.34 Å and 1 Ti at 3.43 Å [TiTe₆ octahedron, angles 78 to 102°]", "Te1": "3 Ti (2 at 2.74 and 1 at 2.83 Å) and 1 Ag at 2.91 Å", "Te2": "3 Ti (1 at 2.76, 1 at 2.88 and 1 at 2.92 Å) and 2 Ag at 2.93 and 2.97 Å"}, "shortest_distances_of_other_pairs_Å": {"Ag–Ag": 3.91}, "lowest_mixture_of_other_formulas": [{"formula": "TiTe2", "space_group": "P-3m1", "share_of_atoms": 0.857, "formation_energy_eV_per_atom": -0.83, "structure_is_from": "the Materials Project"}, {"formula": "Ag", "share_of_atoms": 0.143}], "energy_above_that_mixture_meV_per_atom": 47}, "notes_on_the_results": {"notes": ["The crystal's relaxation began in space group C2/m with 7 atoms in the primitive cell, and didn't keep that symmetry.", "Through its 6 Te, Ag shares faces with 2 Ti, edges with 2 Ag, and corners with 12 Ti. Through its 6 Te, Ti shares a face with 1 Ag, edges with 6 Ti, and corners with 6 Ag.", "The magnetic order is undecided, since the lowest states are too close to rank with confidence.", "The pattern of the opposed spins is in doubt, since the order that was lowest in rougher runs seems to lack a change of structure by which the ground state gained.", "Against the structure on which the magnetic orders were first compared, the lowest one's relaxation strains the crystal by up to 1.8% and shifts atoms by up to 0.13 Å.", "It has no gap, as the valence and conduction bands overlap, by at least 0.22 eV.", "With spin–orbit coupling it has no gap, as the valence and conduction bands overlap by at least 0.15 eV. Without it there is none, as they overlap by at least 0.22 eV. The two overlaps come from different k-points, so a change in them needn't all be the coupling's."], "on_the_method": {"known_error": "On compounds with a large volume per atom in our tests, it missed measured formation enthalpies by 0.06 eV per atom and volumes by 1.7% on average. Its competing phases and elements may have used any of our builds. Put on one zero, their energies agreed within 0.13 meV per atom in nine of ten, but about one magnetic run in fifty ended in another state."}}, "run_times": {"relaxation_and_ground_state": ["The learned potential PET-MAD, first guess at the structure, which DFT may not use (7 atoms): 14 s on 4 vCPUs (AMD EPYC).", "r²SCAN+rVV10 single point, 2 runs (7 atoms): 10 s (48 k-points, spin-polarised) and 13 s (240 k-points, light settings) on 4 vCPUs (AMD EPYC).", "r²SCAN+rVV10 single point, 17 runs (spin-polarised): from 9 s (7 atoms, 240 k-points, light settings) to 78 s (28 atoms, 72 k-points, light settings) on 16 vCPUs (AMD EPYC), summing to 8.3 min.", "r²SCAN+rVV10 relaxation, 3 runs (spin-polarised): from 35 s (7 atoms, 240 k-points, 8 steps) to 1.9 min (14 atoms, 294 k-points, 5 steps) on 16 vCPUs (AMD EPYC), summing to 3.9 min.", "r²SCAN+rVV10 single point, 4 runs (spin-polarised, light settings): from 36 s (7 atoms, 240 k-points) to 61 s (14 atoms, 144 k-points) on 16 vCPUs (AMD EPYC), summing to 3.2 min.", "r²SCAN+rVV10 single point with band energies, 3 runs (14 atoms, 294 k-points, spin-polarised): from 76 s (bands at 60 k-points) to 2.1 min (bands at 421 k-points) on 16 vCPUs (AMD EPYC), summing to 4.7 min.", "r²SCAN+rVV10 single point with density of states (14 atoms, 4×4×4 k-mesh, 8×8×8 k-mesh for the density of states, spin-polarised): 82 s on 16 vCPUs (AMD EPYC).", "r²SCAN+rVV10+SOC single point with density of states (14 atoms, 4×4×4 k-mesh, 8×8×8 k-mesh for the density of states): 3.0 min on 16 vCPUs (AMD EPYC).", "r²SCAN+rVV10+SOC single point with band energies (14 atoms, 4×4×4 k-mesh, bands at 16 k-points): 81 s on 16 vCPUs (AMD EPYC).", "Together these used 6.9 vCPU-hours."]}}